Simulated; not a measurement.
{"formula": "Sr5Ag2Zn", "space_group": "I4/mcm", "property": "magnetic moments under pressure", "method": {"name": "r²SCAN, from cells of slightly less and more volume with the shape and atoms relaxed, at 0 K", "program": "dft", "known_error": "In our tests of r²SCAN on three strongly magnetic metals, the net moment's fall with pressure was within 12% of the measured one in two of them, but three times too small in YFe₂, and in 29 crystals whose d ln m/d ln V was 1 or more, another meta-GGA found no magnetic order in half, and typically differed by a factor of two in the rest."}, "caution": "The crystal's structure or ground state is in some doubt; see the notes after the results.", "structure": {"cell": {"a": 8.498, "c": 15.936}, "sites": [["Sr", "4c", 0, 0, 0], ["Sr", "16l", 0.1706, 0.6706, 0.1437], ["Ag", "8h", 0.3807, 0.8807, 0], ["Zn", "4a", 0, 0, 0.25]], "relaxed_in": "r²SCAN", "starting_structure": "a calculated one from the Alexandria database"}, "values": {"log_moment_slope_with_log_volume": -1.38, "hydrostatic_bulk_modulus_GPa": 22.9}, "ground_state": {"method": "r²SCAN", "program": "dft", "energy_above_hull_meV_per_atom": 3, "magnetic_order": "ferrimagnetic", "kind_of_order_is_decided_in_this_method": false}, "notes_on_the_results": {"notes": ["With 2% less and more volume (steps of 0.02 in ln V), and the shape and atoms relaxed, in the same magnetic order, the pressure changes by +0.48 and −0.44 GPa, which is a bulk modulus of 22.9 GPa. Each 1% of volume changes a by 0.30% and c by 0.39%.", "The integral of the spin density's size, which is 0.15 μB per atom, changes by +2.75% when squeezed and by −2.79% when stretched, so d ln m/d ln V is −1.38. The net moment changes by −0.014 and +0.013 μB per formula unit.", "The remaining notes are on the crystal's structure and ground state.", "The magnetic order is undecided, since a rougher run with opposed spins, which are slight within the atomic spheres, ended near or below parallel spins and wasn't followed up. DFT often gives a metal weak moments that the real one lacks, so this one's may not be real."]}, "run_times": {"this_property": ["r²SCAN relaxation in a fixed cell, 5 runs (16 atoms, 144 k-points, spin-polarised): from 36 s (1 step) to 81 s (3 steps) on 16 vCPUs, summing to 5.4 min."]}}